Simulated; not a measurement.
{"formula": "Cs4MnSe4", "space_group": "Ccce", "property": "phonon spectrum", "method": {"name": "harmonic phonons by finite displacements in r²SCAN+rVV10", "program": "The DFT code for the forces and phonopy 4.13 for the interpolation, with our own scripts for the force constants and sums", "known_error": "In our tests on crystals that r²SCAN makes magnetic metals, the highest optical frequency at Γ, without any longitudinal shift, was typically 4% from the measured one and at worst 19% (12 crystals), but it gave a stable ferromagnet (hcp Co) a large imaginary mode in two programs."}, "notes": ["The force constants are from frozen waves at 6 distinct wavevectors, on a superlattice that is at least 14 Å across. The softest waves were calculated again with more k-points.", "The electrons are smeared by 0.15 eV, which weakens any anomaly that comes from the Fermi surface.", "The sums over the modes are given whether or not the crystal survives to each temperature, and leave out anharmonicity, thermal expansion, the electrons' part and the spins' part.", "The k-points can move a metal's low modes far: in our tests a denser mesh raised one by half in one metal, and made a large imaginary one real in another.", "An instability that the Fermi surface causes between the calculated wavevectors could be missed, as could a weak one to a uniform strain.", "The Debye temperature is that of a Debye spectrum with the same mean frequency, and can lie far from the usual one, which rests on the sound waves.", "Wavevectors q are in the reciprocal axes of the conventional cell.", "The remaining notes are on the crystal's structure and ground state.", "r²SCAN+rVV10 can give a metal moments that are too large, or that the real one lacks, and can choose the wrong order."], "caution": "Some of these results are doubtful; see the notes after them.", "values": {"has_imaginary_modes": null, "highest_frequency_cm-1": 314, "optical_frequencies_at_gamma_cm-1": [4, 22, 24, 25, 35, 35, 43, 44, 47, 48, 48, 49, 49, 50, 52, 56, 56, 57, 58, 61, 66, 66, 70, 71, 73, 74, 75, 77, 82, 82, 85, 86, 87, 88, 88, 89, 91, 92, 96, 96, 103, 105, 107, 153, 187, 270, 271, 274, 277, 306, 307], "frequencies_at_zone_boundary_cm-1": {"q = (1, 0, 0)": [7, 8, 10, 10, 26, 29, 30, 31, 40, 44, 44, 45, 45, 47, 48, 49, 52, 54, 55, 55, 55, 57, 58, 65, 66, 66, 67, 73, 73, 75, 81, 82, 86, 86, 86, 87, 88, 90, 91, 92, 95, 95, 96, 96, 106, 108, 156, 160, 268, 268, 275, 284, 304, 314], "q = (1/2, 1/2, 0)": [14, 14, 26, 26, 28, 28, 34, 34, 36, 36, 38, 38, 45, 45, 46, 46, 48, 48, 56, 56, 57, 57, 64, 64, 69, 69, 69, 69, 76, 76, 80, 80, 85, 85, 87, 87, 88, 88, 92, 92, 94, 94, 97, 97, 107, 107, 162, 162, 270, 270, 278, 278, 308, 308], "q = (0, 0, 1/2)": [23, 23, 24, 24, 29, 29, 38, 38, 43, 43, 43, 43, 46, 46, 49, 49, 50, 50, 55, 55, 56, 56, 65, 65, 65, 65, 69, 69, 73, 73, 79, 79, 83, 83, 88, 88, 90, 90, 94, 94, 96, 96, 97, 97, 108, 108, 160, 160, 273, 273, 274, 274, 305, 305], "q = (1, 0, 1/2)": [28, 28, 31, 31, 34, 34, 39, 39, 41, 41, 42, 42, 46, 46, 48, 48, 51, 51, 55, 55, 55, 55, 62, 62, 67, 67, 67, 67, 73, 73, 82, 82, 82, 82, 87, 87, 90, 90, 92, 92, 94, 94, 98, 98, 110, 110, 152, 152, 270, 270, 278, 278, 307, 307], "q = (1/2, 1/2, 1/2)": [30, 30, 31, 31, 34, 34, 38, 38, 39, 39, 42, 42, 45, 45, 49, 49, 50, 50, 54, 54, 56, 56, 58, 58, 66, 66, 71, 71, 74, 74, 81, 81, 85, 85, 86, 86, 88, 88, 93, 93, 95, 95, 98, 98, 110, 110, 156, 156, 271, 271, 276, 276, 306, 306]}, "dispersion_cm-1": {"(ζ, 0, 0)": {"ζ = 0": [0, 0, 0, 4, 22, 24, 25, 35, 35, 43, 45, 47, 47, 48, 49, 49, 50, 52, 56, 56, 57, 58, 61, 65, 66, 70, 71, 73, 74, 75, 77, 82, 82, 85, 86, 87, 88, 88, 89, 91, 92, 96, 97, 103, 105, 107, 153, 187, 271, 271, 274, 277, 306, 307], "ζ = 1/2": [4, 8, 16, 24, 26, 32, 33, 34, 37, 39, 40, 42, 44, 47, 48, 49, 50, 52, 53, 54, 55, 56, 62, 65, 65, 66, 72, 73, 74, 77, 79, 81, 86, 86, 86, 87, 88, 88, 92, 92, 93, 94, 97, 99, 107, 107, 153, 172, 269, 270, 276, 280, 305, 311], "ζ = 1": [7, 8, 10, 10, 26, 29, 30, 31, 40, 44, 44, 45, 45, 47, 48, 49, 52, 54, 55, 55, 55, 57, 58, 65, 66, 66, 67, 73, 73, 75, 81, 82, 86, 86, 86, 87, 88, 90, 91, 92, 95, 95, 96, 96, 106, 108, 156, 160, 268, 268, 275, 284, 304, 314]}, "(0, ζ, 0)": {"ζ = 0": [0, 0, 0, 4, 22, 24, 25, 35, 35, 43, 45, 47, 47, 48, 49, 49, 50, 52, 56, 56, 57, 58, 61, 65, 66, 70, 71, 73, 74, 75, 77, 82, 82, 85, 86, 87, 88, 88, 89, 91, 92, 96, 97, 103, 105, 107, 153, 187, 271, 271, 274, 277, 306, 307], "ζ = 1/2*": [7, 9, 13, 22, 27, 29, 31, 32, 34, 39, 39, 42, 45, 46, 47, 51, 52, 54, 55, 55, 57, 58, 63, 65, 67, 68, 69, 71, 73, 77, 80, 82, 84, 86, 87, 87, 87, 89, 89, 94, 94, 95, 95, 100, 107, 108, 155, 171, 269, 269, 275, 281, 306, 311], "ζ = 1": [7, 8, 10, 10, 26, 29, 30, 31, 40, 44, 44, 45, 45, 47, 48, 49, 52, 54, 55, 55, 55, 57, 58, 65, 66, 66, 67, 73, 73, 75, 81, 82, 86, 86, 86, 87, 88, 90, 91, 92, 95, 95, 96, 96, 106, 108, 156, 160, 268, 268, 275, 284, 304, 314]}, "(0, 0, ζ)": {"ζ = 0": [0, 0, 0, 4, 22, 24, 25, 35, 35, 43, 45, 47, 47, 48, 49, 49, 50, 52, 56, 56, 57, 58, 61, 65, 66, 70, 71, 73, 74, 75, 77, 82, 82, 85, 86, 87, 88, 88, 89, 91, 92, 96, 97, 103, 105, 107, 153, 187, 271, 271, 274, 277, 306, 307], "ζ = 1/4*": [10, 11, 16, 26, 27, 30, 33, 37, 39, 39, 43, 44, 46, 47, 48, 49, 49, 53, 53, 55, 57, 59, 64, 64, 66, 68, 69, 71, 73, 76, 77, 80, 84, 84, 85, 88, 89, 89, 92, 92, 94, 95, 97, 101, 106, 108, 152, 178, 272, 272, 274, 276, 306, 306], "ζ = 1/2": [23, 23, 24, 24, 29, 29, 38, 38, 43, 43, 43, 43, 46, 46, 49, 49, 50, 50, 55, 55, 56, 56, 65, 65, 65, 65, 69, 69, 73, 73, 79, 79, 83, 83, 88, 88, 90, 90, 94, 94, 96, 96, 97, 97, 108, 108, 160, 160, 273, 273, 274, 274, 305, 305]}}, "density_of_states": {"bin_width_cm-1": 20, "percent_of_modes": [3, 14, 24, 16, 25, 4, 0, 2, 1, 0, 0, 0, 0, 7, 0, 4]}, "mean_frequency_cm-1": 91, "mean_frequency_by_element_cm-1": {"Cs": 53, "Mn": 221, "Se": 97}, "debye_temperature_of_the_mean_frequency_K": 175, "widest_gap_cm-1": 81, "branch_groups": [{"branches": 46, "range_cm-1": [0, 110], "kinetic_energy_percent": {"Cs": 52, "Se": 44}}, {"branches": 2, "range_cm-1": [152, 187], "kinetic_energy_percent": {"Se": 99}}, {"branches": 4, "range_cm-1": [268, 284], "kinetic_energy_percent": {"Mn": 67, "Se": 33}}, {"branches": 2, "range_cm-1": [304, 314], "kinetic_energy_percent": {"Mn": 74, "Se": 26}}], "zero_point_energy_meV_per_atom": 17.0, "vibrational_free_energy_meV_per_atom": {"50 K": 14, "100 K": 3, "200 K": -33, "298 K": -82, "600 K": -274, "1000 K": -590}, "vibrational_entropy_J_per_K_mol_atoms": {"50 K": 13.7, "100 K": 26.8, "200 K": 42.4, "298 K": 52.0, "600 K": 69.2, "1000 K": 81.9}, "isochoric_heat_capacity_J_per_K_mol_atoms": {"50 K": 16.3, "100 K": 21.1, "200 K": 23.6, "298 K": 24.3, "600 K": 24.8, "1000 K": 24.9}, "isochoric_specific_heat_at_298_K_J_per_g_K": 0.242, "mean_on_site_force_constant_N_per_m": {"Cs": 26, "Mn": 190, "Se": 62}, "rms_displacement_along_one_axis_at_298_K_Å": null, "rms_displacement_along_one_axis_at_0_K_Å": null, "rms_displacement_by_axis_at_298_K_Å": null}, "structure": {"origin_choice": 2, "cell": {"a": 13.832, "b": 14.134, "c": 7.28}, "sites": [["Cs", "16i", 0.1416, 0.1134, 0.5982], ["Mn", "4a", 0, 0.25, 0.25], ["Se", "16i", 0.0966, 0.1432, 0.0858]], "relaxed_in": "r²SCAN+rVV10", "starting_structure": "a calculated one from the Alexandria database"}, "ground_state": {"method": "r²SCAN+rVV10", "program": "dft", "energy_above_hull_meV_per_atom": 89, "magnetic_order": "ferromagnetic", "kind_of_order_is_decided_in_this_method": false}, "notes_on_the_results": {"notes": ["No mode is imaginary at the wavevectors that were calculated. Between them the interpolation dips to 7i cm⁻¹ in a few modes, which is probably its own error. Calculated directly at q = (1/2, 0, 0), where it gave 7i, the lowest mode is 4 cm⁻¹.", "The mode of 4 cm⁻¹ at Γ is within the calculation's noise of zero, and so might be imaginary.", "The zone's boundary is listed only where a wave doubles the cell. The softest mode there has 53% of its kinetic energy on Cs and 42% on Se, and moves the atoms mostly along c. Se moves furthest.", "The displacements are unsettled and may be far off, and the sums at 50 to 200 K are less sure than the rest, since they rest on the longest waves, which the interpolation makes too soft.", "It's calculated as a metal, without LO–TO splitting, so if the real crystal has a gap, the top of each band of modes may be too low.", "The forces are those of its calculated ferromagnetic order at 0 K.", "The dispersion's lines are in the reciprocal axes of the conventional cell, and run from Γ up to the wave that doubles the primitive cell. A point with * is interpolated, which is least sure for the lowest branches, and can make a real mode imaginary. Here the interpolation may well make the lowest modes too soft.", "The remaining notes are on the crystal's structure and ground state.", "The crystal's relaxation began in space group P4_2/nmc with 18 atoms in the primitive cell, and didn't keep that symmetry.", "The magnetic order is undecided, since the lowest states are too close to rank with confidence.", "The ground state's bands, in r²SCAN+rVV10, touch or overlap only slightly, and that functional can close a real gap."]}, "run_times": {"this_property": ["r²SCAN+rVV10 single point, 79 runs (spin-polarised): from 31 s (18 atoms, 64 k-points) to 19 min (72 atoms, 16 k-points) on 16 vCPUs, summing to 5.2 h.", "phonopy, phonon spectrum and thermal properties from given force constants (18 atoms): 2 s on 4 vCPUs (AMD EPYC).", "phonopy, phonon density of states from given force constants (18 atoms): 2 s on 4 vCPUs (AMD EPYC).", "phonopy, phonon dispersion from given force constants (18 atoms): 2 s on 4 vCPUs (AMD EPYC).", "Together these used 83 vCPU-hours."]}}